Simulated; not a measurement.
{"formula": "Cr2SiO4", "space_group": "Fddd", "property": "the elastic constants, and the bulk, shear and Young's moduli", "method": {"name": "small strains, starting from the crystal as relaxed in SCAN", "program": "VASP 6.6.1", "run_in": "SCAN", "as_run": ["VASP strained the relaxed crystal, in SCAN."], "by_quantity": ["bulk modulus: SCAN, Hill's mean"], "in_general": "The cell is strained slightly along each independent direction, its atoms are relaxed, and the elastic constants are read from the stresses, in the ground state's own method and magnetic order. The moduli are Hill's means for a dense polycrystal at 0 K. They say how a perfect crystal gives at first, and nothing of when it yields or breaks. Our DFT code, VASP or ABINIT gives the forces and stresses, and our own scripts fit the constants to them. Outside our DFT code they also relax the atoms, and they correct VASP's stress for its cutoff."}, "notes": ["VASP strained the relaxed crystal, in SCAN."], "caution": "Some of these results are doubtful; see the notes after them.", "values": {"bulk_modulus_in_GPa": 118, "shear_modulus_in_GPa": 70, "Young's_modulus_in_GPa": 175}, "structure": {"origin_choice": 2, "cell": {"a": 5.684, "b": 9.646, "c": 11.079}, "sites": [["Cr", "16f", 0.125, 0.4907, 0.125], ["Si", "8a", 0.125, 0.125, 0.125], ["O", "32h", 0.0448, 0.2703, 0.4507]], "relaxed_in": "SCAN", "starting_structure": "a measured one from the Crystallography Open Database"}, "notes_on_the_results": {"notes": ["Elastic constants in GPa (atoms relaxed under strains of about 1%, x along a and y in the plane of a and b): C₁₁ = 326, C₁₂ = 53.7, C₁₃ = 149, C₂₂ = 96.3, C₂₃ = 51.0, C₃₃ = 401, C₄₄ = 41.2, C₅₅ = 96.5, C₆₆ = 61.2.", "A polycrystal, by Hill's mean: bulk modulus 118 GPa, shear modulus 69.8 GPa, Young's modulus 175 GPa, Poisson's ratio 0.25. The crystal is so anisotropic that the mean is only a rough guide, since Reuss's and Voigt's bounds put the bulk modulus between 88.5 and 148 GPa."]}, "run_times": {"this_calculation": ["The learned potential PET-OMat, finite-difference Hessian to precondition DFT's relaxation, 7 runs (14 atoms): 12 to 18 s each on 4 vCPUs (Intel Xeon), summing to 96 s.", "VASP, SCAN relaxation in a fixed cell for the elastic constants, 7 runs (14 atoms, 135 k-points, spin-polarised): from 15 min (2 steps) to 60 min (6 steps) on 16 vCPUs (AMD EPYC), summing to 4.2 h.", "Together these used 68 vCPU-hours."]}}